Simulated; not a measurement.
{"formula": "TlPrTe2", "space_group": "R-3m", "property": "infrared spectrum", "method": {"name": "r²SCAN+rVV10, from the harmonic vibrations at Γ and the Born charges, with the response to a field in r²SCAN", "program": "our DFT code", "known_error": "In our tests of r²SCAN on 200 measured infrared and Raman lines of 41 crystals, half of the frequencies were within 1.6% and nine in ten within 7%, soft ones worst, but no intensity was compared with a measurement; none of those tests used our PAW files with 4f in the core."}, "notes": ["By symmetry, the optical modes are A1g + Eg, seen in Raman spectra alone; and 2A2u + 2Eu, seen in infrared spectra alone.", "Only a few kinds of bond are examined in naming a mode's motion, so it may also stretch others.", "The lines are at their harmonic, transverse frequencies. Stability away from Γ wasn't calculated. Intensities are areas, averaged over directions and for a mole of the formula as it's written. A relative one has the largest as 100, and is null where symmetry forbids the line. Brackets give the direction of the field that is absorbed. Only the main shares of the kinetic energy are given.", "The values leave out spin–orbit coupling.", "The remaining notes are on the crystal's structure and ground state.", "Pr is calculated as trivalent, with its 4f electrons held in the core, so their moment and levels are left out. Its PAW file is pslibrary's, regenerated with an added f projector that was set by agreement with VASP.", "Without spin–orbit coupling, a narrow gap in r²SCAN+rVV10 of a compound of Sb, Te, Hg or Tl can be too wide as well as too narrow.", "With spin–orbit coupling a gap in r²SCAN+rVV10 is usually too narrow, so it needn't be nearer the real one than the gap without.", "The ground state's values with spin–orbit coupling are our DFT code's without it, plus the changes that VASP finds in r²SCAN, since our DFT code can't add it with our PAW files that hold 4f electrons in the core."], "caution": "The crystal's structure or ground state is in some doubt; see the notes after the results.", "structure": {"cell": {"a": 4.561, "c": 24.214}, "sites": [["Tl", "3a", 0, 0, 0], ["Pr", "3b", 0, 0, 0.5], ["Te", "6c", 0, 0, 0.2418]], "relaxed_in": "r²SCAN+rVV10", "starting_structure": "a calculated one from the Materials Project"}, "values": {"infrared_active_lines": 4, "strongest_line_cm-1": 104, "its_intensity_km_per_mol": 588, "total_intensity_km_per_mol": 835, "highest_polar_longitudinal_frequency_cm-1": 160, "lines": [{"frequency_cm-1": 45, "symmetry": "Eu (⊥ c)", "relative_intensity": 3, "raman_active": false, "kinetic_energy": "Tl 65%, Pr 18%, Te 17%"}, {"frequency_cm-1": 61, "symmetry": "A2u (∥ c)", "relative_intensity": 19, "raman_active": false, "kinetic_energy": "Tl 64%, Te 33%"}, {"frequency_cm-1": 94, "symmetry": "Eg", "relative_intensity": null, "raman_active": true, "kinetic_energy": "Te 100%"}, {"frequency_cm-1": 104, "symmetry": "Eu (⊥ c)", "relative_intensity": 100, "raman_active": false, "kinetic_energy": "Pr 58%, Te 41%", "motion": "stretches Pr–Te"}, {"frequency_cm-1": 113, "symmetry": "A1g", "relative_intensity": null, "raman_active": true, "kinetic_energy": "Te 100%"}, {"frequency_cm-1": 142, "symmetry": "A2u (∥ c)", "relative_intensity": 20, "raman_active": false, "kinetic_energy": "Pr 73%, Te 25%", "motion": "stretches Pr–Te"}]}, "ground_state": {"method": "r²SCAN+rVV10", "program": "our DFT code", "energy_above_hull_meV_per_atom": 0, "magnetic_order_without_4f_moments": "none"}, "notes_on_the_results": {"notes": ["The Born charges, as means over directions and each element's atoms, are 2.24 for Tl, 3.88 for Pr and −3.06 for Te. A line's dipole needn't follow from the mean Born charges, since their principal values run from 1.81 to 3.10 for Tl and from 2.73 to 4.46 for Pr.", "The remaining notes are on the crystal's structure and ground state.", "The ground state's band edges weren't searched for again with spin–orbit coupling, so its gap with that may be too wide."]}, "run_times": {"this_property": ["Our DFT code, r²SCAN+rVV10 finite-difference Γ-point phonons with their ground state (4 atoms, 108 k-points): 60 s on 16 vCPUs (AMD EPYC).", "Our DFT code, r²SCAN DFPT permittivity and Born charges with their ground state (4 atoms, 108 k-points, 864-point k-mesh for the field's response in a reduced basis, 1,176-point k-mesh for the sum of the electric susceptibility): 2.7 min on 4 vCPUs (AMD EPYC).", "Together these used 27 vCPU-minutes."]}}